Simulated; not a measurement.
{"formula": "Ga4SbAs3", "space_group": "P-43m", "property": "relaxed structure and formation energy", "method": {"name": "r²SCAN+rVV10", "program": "dft", "known_error": "On compounds with a large volume per atom in our tests, it missed measured formation enthalpies by 0.06 eV per atom and volumes by 1.7% on average. Its competing phases and elements may have used one too. Put on one zero, their energies agreed within 0.13 meV per atom in nine of ten, but about one magnetic run in fifty ended in another state."}, "notes": ["A learned potential took the relaxation's first steps, and DFT finished it. No distortion of lower symmetry was looked for, except any that an order of spins or orbitals brings, so the crystal may be unstable against one.", "The values with spin–orbit coupling rest on a further run, with no atom moved. All the others leave it out.", "The hull is built from a list of measured and predicted phases of these elements, in the same method. Most of those were relaxed by a learned potential and then loosely by DFT, which in a few left the potential's cell as it was.", "Our list of phases has no other structure of this formula, so none was compared.", "With spin–orbit coupling a gap in r²SCAN+rVV10 is usually too narrow, so it needn't be nearer the real one than the gap without."], "caution": "Some of these results are doubtful; see the notes after them.", "values": {"formation_energy_eV_per_atom": -0.353, "energy_above_hull_meV_per_atom": 29, "cohesive_energy_eV_per_atom": 3.37, "band_gap_eV": 0.46, "gap_is_direct": true, "least_direct_gap_eV": 0.46, "density_g_per_cm3": 5.42, "volume_Å3_per_atom": 23.94, "magnetic_order": "none", "formation_energy_with_spin_orbit_eV_per_atom": -0.353, "band_gap_with_spin_orbit_eV": 0.32, "least_direct_gap_with_spin_orbit_eV": 0.32, "dimensions_of_bonding": 3, "is_polar": false, "nearest_neighbours_Å": {"Ga–As": 2.47, "Ga–Sb": 2.58}, "neighbours": {"Ga": "3 As at 2.47 Å and 1 Sb at 2.58 Å [GaAs₃Sb tetrahedron]", "Sb": "4 Ga at 2.58 Å [tetrahedron]", "As": "4 Ga at 2.47 Å"}, "shortest_distances_of_other_pairs_Å": {"Ga–Ga": 3.94}, "lowest_mixture_of_other_formulas": [{"formula": "GaAs", "space_group": "F-43m", "share_of_atoms": 0.75, "formation_energy_eV_per_atom": -0.441, "structure_is_from": "the Materials Project"}, {"formula": "GaSb", "space_group": "F-43m", "share_of_atoms": 0.25, "formation_energy_eV_per_atom": -0.206, "structure_is_from": "the Materials Project"}], "energy_above_that_mixture_meV_per_atom": 29}, "measured": ["Measured on GaAs0.75Sb0.25 (alloy, F-43m): band gap 1.08 eV (film, 300 K, photoemission)."], "structure": {"cell": {"a": 5.764}, "sites": [["Ga", "4e", 0.2584, 0.2584, 0.2584], ["Sb", "1a", 0, 0, 0], ["As", "3c", 0, 0.5, 0.5]], "relaxed_in": "r²SCAN+rVV10", "before_relaxation": {"source": "an ordered model of a disordered alloy, made by putting other elements into a structure from the Materials Project or the Crystallography Open Database and relaxing it with the learned potential PET-OMat", "space_group": "P-43m", "cell": {"a": 5.877}, "sites": [["Ga", "4e", 0.2583, 0.2583, 0.2583], ["Sb", "1a", 0, 0, 0], ["As", "3c", 0, 0.5, 0.5]]}}, "notes_on_the_results": {"notes": ["With a gap as narrow as this crystal's, r²SCAN+rVV10 can put the wrong valley lowest, as it does in Ge.", "Through its 3 As, Ga shares corners with 9 Ga (Ga–As–Ga 106 to 111°). That count leaves out Sb.", "The formation energy is relative to α-Ga, rhombohedral Sb and grey As.", "No moments survive from a start with parallel spins.", "The band gap is direct, at Γ.", "Spin–orbit coupling changes the gap by at most a third, and on average narrows the direct gaps by under a third of the least one, so the bands are taken not to be inverted by it.", "In r²SCAN+rVV10, a gap as narrow as this crystal's is often half the real one, or less."]}, "run_times": {"relaxation_and_ground_state": ["The learned potential PET-MAD, first guess at the structure, which DFT may not use (8 atoms): 15 s on 4 vCPUs (Intel Xeon).", "r²SCAN+rVV10 single point, 3 runs (8 atoms): from 5 s (54 k-points) to 7 s (256 k-points) on 4 vCPUs (AMD EPYC), summing to 18 s.", "r²SCAN+rVV10 relaxation (8 atoms, 5×5×5 k-mesh, 5 steps): 11 s on 4 vCPUs (AMD EPYC).", "r²SCAN+rVV10 single point with band energies, 2 runs (8 atoms, 128 k-points): 6 s (bands at 2 k-points) and 14 s (bands at 48 k-points) on 4 vCPUs (AMD EPYC).", "r²SCAN+rVV10+SOC single point with band energies (8 atoms, 54 k-points, bands at 9 k-points): 13 s on 4 vCPUs (AMD EPYC).", "r²SCAN+rVV10+SOC single point with band energies (8 atoms, 54 k-points, with a search for the band edges over many further k-points): 9 s on 16 vCPUs (AMD EPYC).", "Together these used 7.5 vCPU-minutes."]}}